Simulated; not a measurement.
{"formula": "Co2PdS4", "space_group": "Fd-3m", "property": "relaxed structure and formation energy", "method": {"name": "r²SCAN", "program": "dft", "known_error": "On compounds other than oxides and halides in our tests, it missed measured formation enthalpies by 0.06 eV per atom and volumes by 1.6% on average. Its competing phases and elements may have used any of our builds. Put on one zero, their energies agreed within 0.13 meV per atom in nine of ten, but about one magnetic run in fifty ended in another state."}, "notes": ["A learned potential took the relaxation's first steps, and DFT finished it. No distortion of lower symmetry was looked for, except any that an order of spins or orbitals brings, so the crystal may be unstable against one.", "The hull is built from a list of measured and predicted phases of these elements, in the same method. Most of those were relaxed by a learned potential and then loosely by DFT, which in a few left the potential's cell as it was.", "In our tests the cohesive energies of 22 transition metals missed by 0.4 eV per atom on average, and a compound carries its elements' errors in proportion.", "The states at the Fermi level are averaged over about 0.1 eV.", "Our list of phases has no other structure of this formula, so none was compared."], "structure": {"origin_choice": 2, "cell": {"a": 9.536}, "sites": [["Co", "16c", 0, 0, 0], ["Pd", "8b", 0.375, 0.375, 0.375], ["S", "32e", 0.2348, 0.2348, 0.2348]], "relaxed_in": "r²SCAN", "before_relaxation": {"source": "a guess, made by putting other elements into another crystal's structure, and relaxing or resizing it with learned potentials", "space_group": "Fd-3m", "origin_choice": 2, "cell": {"a": 9.527}, "sites": [["Co", "16c", 0, 0, 0], ["Pd", "8b", 0.375, 0.375, 0.375], ["S", "32e", 0.2349, 0.2349, 0.2349]]}}, "values": {"formation_energy_eV_per_atom": -0.471, "energy_above_hull_meV_per_atom": 31, "cohesive_energy_eV_per_atom": 4.1, "band_gap_eV": 0.0, "states_at_fermi_level_per_eV_per_atom": 0.53, "unenhanced_sommerfeld_coefficient_mJ_per_K2_per_mol_of_atoms": 1.26, "density_g_per_cm3": 5.4, "volume_Å3_per_atom": 15.49, "magnetic_order": "none", "dimensions_of_bonding": 3, "is_polar": false, "nearest_neighbours_Å": {"Co–S": 2.25, "Pd–S": 2.32}, "neighbours": {"Co": "6 S at 2.25 Å [CoS₆ octahedron, angles 82 to 98°]", "Pd": "4 S at 2.32 Å [PdS₄ tetrahedron]", "S": "3 Co at 2.25 Å and 1 Pd at 2.32 Å"}, "shortest_distances_of_other_pairs_Å": {"Co–Co": 3.37, "Co–Pd": 3.95}, "lowest_mixture_of_other_formulas": [{"formula": "Co3S4", "space_group": "Fd-3m", "share_of_atoms": 0.5, "formation_energy_eV_per_atom": -0.541, "structure_is_from": "the Materials Project"}, {"formula": "PdS", "space_group": "P4_2/m", "share_of_atoms": 0.286, "formation_energy_eV_per_atom": -0.467, "structure_is_from": "the Materials Project"}, {"formula": "CoS2", "space_group": "Pa-3", "share_of_atoms": 0.214, "formation_energy_eV_per_atom": -0.46, "structure_is_from": "the Materials Project"}], "energy_above_that_mixture_meV_per_atom": 31}, "notes_on_the_results": {"notes": ["Through its 6 S, Co shares edges with 6 Co, and corners with 6 Pd. Through its 4 S, Pd shares corners with 12 Co.", "The formation energy is relative to ferromagnetic fcc Co (lower in r²SCAN than its usual form), fcc Pd (ferromagnetic in r²SCAN, unlike the real metal; the moments lower that metal by about 10 meV per Pd atom) and orthorhombic S₈.", "The relaxed crystal is itself among the listed phases, one built by analogy with a form of NiCo₂S₄.", "No lower state came from starting with parallel or opposed spins."]}, "run_times": {"relaxation_and_ground_state": ["The learned potential PET-OMat, first guess at the structure, which DFT may not use (14 atoms): 9 s on 4 vCPUs (AMD EPYC).", "r²SCAN single point, 9 runs (14 atoms): from 8 s (6×6×6 k-mesh, light settings) to 21 s (5×5×5 k-mesh, spin-polarised, light settings) on 4 vCPUs (AMD EPYC), summing to 2.0 min.", "r²SCAN single point, 5 runs (spin-polarised, light settings): from 8 s (14 atoms, 6×6×6 k-mesh) to 30 s (28 atoms, 108 k-points) on 16 vCPUs (AMD EPYC), summing to 1.9 min.", "r²SCAN relaxation (14 atoms, 6×6×6 k-mesh, 5 steps): 9 s on 16 vCPUs (AMD EPYC).", "r²SCAN single point with band energies (14 atoms, 6×6×6 k-mesh, bands at 45 k-points): 15 s on 4 vCPUs (AMD EPYC).", "Together these used 43 vCPU-minutes."]}}